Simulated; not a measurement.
{"formula": "Rb10Se4S", "space_group": "I4/m", "property": "electric field gradients and quadrupole couplings", "method": {"name": "r²SCAN+rVV10", "program": "dft", "known_error": "In our tests on 74 crystals, 83 quadrupole couplings of various elements lay typically 10% from the measured ones, and within 25% four times in five, though small ones can be far off."}, "notes": ["The gradients are for atoms at rest. Vzz is the tensor's principal value of largest size. A coupling is the size of eQVzz/h, for the isotope's tabulated quadrupole moment Q (Stone, IAEA, INDC(NDS)-0833, 2021). A site's number counts its element's sites in the structure's order.", "The remaining notes are on the crystal's structure and ground state.", "The gap in r²SCAN+rVV10 is typically 20 to 30% too narrow, by our tests."], "caution": "Some of these results are doubtful; see the notes after them.", "structure": {"cell": {"a": 12.529, "c": 7.926}, "sites": [["Rb", "4d", 0, 0.5, 0.25], ["Rb", "16i", 0.0984, 0.1965, 0.2452], ["Se", "8h", 0.2013, 0.3996, 0], ["S", "2a", 0, 0, 0]], "relaxed_in": "r²SCAN+rVV10", "starting_structure": "a calculated one from the Alexandria database"}, "values": {"sites": {"Rb1": {"Vzz_1e21_V_per_m2": 0.21, "asymmetry": 0.0, "Vzz_axis": "along c", "isotope": "87Rb", "quadrupole_coupling_size_MHz": 0.692, "highest_NQR_line_MHz": 0.346}, "Rb2": {"Vzz_1e21_V_per_m2": -0.62, "asymmetry": 0.18, "Vzz_axis": "towards a neighbouring S", "isotope": "87Rb", "quadrupole_coupling_size_MHz": 2.02, "highest_NQR_line_MHz": 1.01}, "Se": {"Vzz_1e21_V_per_m2": 0.195, "asymmetry": 0.88}, "S": {"Vzz_1e21_V_per_m2": 0.018, "asymmetry": 0.0, "isotope": "33S", "quadrupole_coupling_size_MHz": 0.03, "highest_NQR_line_MHz": 0.015}}}, "ground_state": {"method": "r²SCAN+rVV10", "program": "dft", "energy_above_hull_meV_per_atom": 4, "magnetic_order": "none"}, "notes_on_the_results": {"notes": ["Where the asymmetry is near 1, Vzz's sign and axis say little."]}, "run_times": {"this_property": ["r²SCAN+rVV10 single point with electric field gradients (15 atoms, 81 k-points): 9 s on 16 vCPUs (AMD EPYC)."]}}